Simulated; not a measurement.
{"formula": "Sr3GeS4", "space_group": "Pmm2", "property": "refractive index and optical absorption", "method": {"name": "r²SCAN+rVV10 by independent particles, moved to HSE06's gap, without excitons, local fields, phonons or spin–orbit coupling", "program": "dft", "known_error": "In our tests on 54 crystals with direct gaps over 1.2 eV, it missed the refractive index measured below the gap by 3% on average, while Abbe numbers were about a quarter too high, and absorption near the edge was often only half the measured."}, "notes": ["The onsets share the error of HSE06's gap. In our tests on 150 semiconductors to which it gave 1 to 4 eV, HSE06 missed the measured gap by 0.3 eV on average, and was up to about 1 eV too narrow in ionic ones.", "Coordinates of k are in the reciprocal axes of the conventional cell.", "The remaining notes are on the crystal's structure and ground state.", "The gap in r²SCAN+rVV10 is typically 20 to 30% too narrow, by our tests."], "caution": "The crystal's structure or ground state is in some doubt; see the notes after the results.", "structure": {"cell": {"a": 4.132, "b": 11.753, "c": 4.268}, "sites": [["Sr", "1a", 0, 0, 0], ["Sr", "2h", 0.5, 0.257, 0.5016], ["Ge", "1b", 0, 0.5, 0.989], ["S", "1c", 0.5, 0, 0.5005], ["S", "1d", 0.5, 0.5, 0.6446], ["S", "2g", 0, 0.2578, 1.0004]], "relaxed_in": "r²SCAN+rVV10", "starting_structure": "a calculated one from the Open Quantum Materials Database"}, "values": {"refractive_index_at_long_wavelengths": 2.47, "electronic_permittivity": 6.08, "refractive_index_at_589_nm": 2.62, "refractive_index_at_589_nm_by_polarisation": {"along a": 2.93, "along b": 2.6, "along c": 2.34}, "birefringence_at_long_wavelengths": 0.226, "birefringence_at_589_nm": 0.592, "abbe_number": null, "onset_of_direct_absorption_at_1_per_μm_eV": 1.86, "onset_above_band_gap_eV": 0.04, "onset_of_direct_absorption_at_10_per_μm_eV": 1.91, "direct_absorption_at_589_nm_per_μm": 8.0, "efficiency_of_an_ideal_solar_cell_0.5_μm_thick_by_direct_absorption_percent": 25.2}, "ground_state": {"method": "r²SCAN+rVV10", "program": "dft", "energy_above_hull_meV_per_atom": 87, "magnetic_order": "none"}, "notes_on_the_results": {"notes": ["Every transition is moved up by 0.37 eV, which makes the least direct gap 1.86 eV, as in HSE06. The band gap in HSE06 is 1.82 eV, and without phonons nothing is absorbed between the two.", "The transition across r²SCAN+rVV10's least direct gap, at a point near k = (0.06, 0.5, 0.5), is allowed: its Kane energy 2|p|²/m is 2.24 eV, as a mean over polarisations (3.9 along a, 0.00 along b and 2.9 along c).", "Some polarisation reaches 1 per μm at 1.86 eV, and at 3.47 eV all of them do, a spread of 1.62 eV. By axis, it is first reached at 1.86 eV along a, 3.47 eV along b and 1.86 eV along c.", "Up to 9 eV, the mean ε₂, smoothed by 0.1 eV, has peaks of 2.1 at 2.0 eV, 7.4 at 4.4 eV, 9.4 at 5.1 eV and 5.7 at 8.3 eV.", "Light of 589 nm lies above the direct gap, so the index there is the real part of a complex one, which we haven't tested and which can change fast with the wavelength. The mean index doesn't rise from 656 nm to 486, where it is 3.08 and 2.59, so it has no Abbe number.", "Sunlight (AM1.5G) offers 19.2 mA/cm² above the band gap of 1.82 eV, of which a film 500 nm thick on a mirror, with no reflection at its front, absorbs 18.1. With only the radiative loss of a perfect absorber with that gap, a film's efficiency would be 25.2%.", "The remaining notes are on the crystal's structure and ground state.", "Another structure of this formula, one from Alexandria in space group Pmn2_1, lies 31 meV per atom below the crystal."]}, "run_times": {"this_property": ["HSE06 single point with band energies (8 atoms, 96 k-points, bands at 4 k-points): 22 s on 16 vCPUs (AMD EPYC).", "r²SCAN+rVV10 single point with independent-particle optics (8 atoms, 100 k-points, 50-point k-mesh for the optics, 87 bands, k·p interpolation between the k-points): 49 s on 4 vCPUs (AMD EPYC).", "r²SCAN+rVV10 single point with independent-particle optics (8 atoms, 100 k-points, 1 k-point for the optics, 28 empty bands): 27 s on 4 vCPUs (Intel Xeon).", "Together these used 11 vCPU-minutes."]}}